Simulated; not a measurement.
{"formula": "RbAgHfTe3", "space_group": "P2_1/m", "property": "refractive index and optical absorption", "method": {"name": "r²SCAN+rVV10 by independent particles, moved to HSE06's gap, without excitons, local fields, phonons or spin–orbit coupling", "program": "dft", "known_error": "In our tests on 54 crystals with direct gaps over 1.2 eV, it missed the refractive index measured below the gap by 3% on average, while Abbe numbers were about a quarter too high, and absorption near the edge was often only half the measured."}, "notes": ["If p, d or f levels of Te form a band edge, spin–orbit coupling mixes them, which can brighten a weak or forbidden transition, though not one that parity forbids, and can shrink the spread between polarisations.", "The onsets share the error of HSE06's gap. In our tests on nine compounds of Cu with an early transition metal, HSE06 was usually too wide, by 0.3 eV on average, and in two such oxides of Ag it was within 0.25.", "The remaining notes are on the crystal's structure and ground state.", "r²SCAN+rVV10 puts Cu's and Ag's filled d levels too high, so such a compound's gap is typically 0.6 to 1.1 eV too narrow, and can close.", "With spin–orbit coupling a gap in r²SCAN+rVV10 is usually too narrow, so it needn't be nearer the real one than the gap without."], "caution": "Some of these results are doubtful; see the notes after them.", "structure": {"cell": {"a": 8.935, "b": 4.213, "c": 10.881, "beta": 111.42}, "sites": [["Rb", "2e", 0.2425, 0.25, 0.2095], ["Ag", "2e", 0.4283, 0.25, 0.9002], ["Hf", "2e", 0.8052, 0.25, 0.3348], ["Te", "2e", 0.4047, 0.25, 0.6381], ["Te", "2e", 0.7666, 0.25, 0.0657], ["Te", "2e", 0.9522, 0.25, 0.6263]], "relaxed_in": "r²SCAN+rVV10", "starting_structure": "a measured one from the Crystallography Open Database"}, "values": {"refractive_index_at_long_wavelengths": 2.96, "electronic_permittivity": 8.75, "refractive_index_at_589_nm": 3.21, "refractive_index_at_589_nm_by_polarisation": {"along b": 3.0, "at 16° from a": 3.0, "at 37° from c": 3.62}, "birefringence_at_long_wavelengths": 0.491, "birefringence_at_589_nm": 0.62, "abbe_number": null, "onset_of_direct_absorption_at_1_per_μm_eV": 1.05, "onset_above_band_gap_eV": 0.32, "onset_of_direct_absorption_at_10_per_μm_eV": 2.31, "direct_absorption_at_589_nm_per_μm": 7.5, "efficiency_of_an_ideal_solar_cell_0.5_μm_thick_by_direct_absorption_percent": 19.4}, "ground_state": {"method": "r²SCAN+rVV10", "program": "dft", "energy_above_hull_meV_per_atom": 0, "magnetic_order": "none"}, "notes_on_the_results": {"notes": ["Every transition is moved up by 0.33 eV, which makes the least direct gap 0.77 eV, as in HSE06. The band gap in HSE06 is 0.74 eV, and without phonons nothing is absorbed between the two.", "The transition across r²SCAN+rVV10's least direct gap, at Γ, is forbidden or nearly so: its Kane energy 2|p|²/m is under 0.01 eV. The first transition at that point whose mean Kane energy is 1 eV or more lies 1.02 eV higher.", "Some polarisation reaches 1 per μm at 0.99 eV, and at 1.67 eV all of them do, a spread of 0.67 eV. The first polarisation lies along b and the last at 30° from a, 90° apart.", "Up to 8 eV, the mean ε₂, smoothed, has peaks of 11 at 3.1 eV, 10 at 4.7 eV and 7.8 at 6.3 eV.", "Light of 589 nm lies above the direct gap, so the index there is the real part of a complex one, which we haven't tested and which can change fast with the wavelength. The mean index rises by 0.3933 from 656 to 486 nm, for an Abbe number of 5.6, which doesn't count, since the crystal absorbs at or near those wavelengths.", "Sunlight (AM1.5G) offers 58.5 mA/cm² above the band gap of 0.74 eV, of which a film 500 nm thick on a mirror, with no reflection at its front, absorbs 46.5. With only the radiative loss of a perfect absorber with that gap, a film's efficiency would be 19.4%.", "Spin–orbit coupling, which is left out, narrows the least direct gap by 0.16 eV, and may move the onsets by as much. The absorption at 589 nm could then be much stronger."]}, "run_times": {"this_property": ["HSE06 single point with band energies (12 atoms, 48 k-points, bands at 2 k-points): 22 s on 32 vCPUs (AMD EPYC).", "HSE06 single point (12 atoms, 48 k-points): 56 s on 32 vCPUs (AMD EPYC).", "r²SCAN+rVV10 single point with independent-particle optics, 2 runs (12 atoms, 100 k-points): 22 s (1 k-point for the optics, 27 empty bands) and 7.1 min (77 empty bands) on 16 vCPUs (AMD EPYC).", "Together these used 2.7 vCPU-hours."]}}